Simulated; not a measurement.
{"formula": "Mg3PdAu", "space_group": "Cmcm", "property": "electric field gradients and quadrupole couplings", "method": {"name": "r²SCAN", "program": "our DFT code", "known_error": "These runs use's own PAW data, which differ from the ground state's."}, "notes": ["The gradients are for atoms at rest. Vzz is the tensor's principal value of largest size. A coupling is the size of eQVzz/h, for the isotope's tabulated quadrupole moment Q (Stone, IAEA, INDC(NDS)-0833, 2021). A site's number counts its element's sites in the structure's order.", "Spin–orbit coupling is left out, which can move the gradients at and beside Au. In our tests it moved some heavy elements' by next to nothing, and Bi's in Bi₂Se₃ by over half."], "caution": "Some of these results are doubtful; see the notes after them.", "structure": {"cell": {"a": 4.7, "b": 15.806, "c": 4.699}, "sites": [["Mg", "4c", 0, 0.0604, 0.25], ["Mg", "4c", 0, 0.2494, 0.25], ["Mg", "4c", 0, 0.4375, 0.25], ["Pd", "4c", 0, 0.8505, 0.25], ["Au", "4c", 0, 0.6523, 0.25]], "relaxed_in": "r²SCAN", "starting_structure": "a calculated one from the Alexandria database"}, "values": {"sites": {"Mg1": {"Vzz_1e21_V_per_m2": -0.3, "asymmetry": 0.92, "isotope": "25Mg", "quadrupole_coupling_size_MHz": 1.43, "highest_NQR_line_MHz": 0.383}, "Mg2": {"Vzz_1e21_V_per_m2": 0.27, "asymmetry": 0.06, "isotope": "25Mg", "quadrupole_coupling_size_MHz": 1.29, "highest_NQR_line_MHz": 0.388}, "Mg3": {"Vzz_1e21_V_per_m2": 0.68, "asymmetry": 0.44, "isotope": "25Mg", "quadrupole_coupling_size_MHz": 3.26, "highest_NQR_line_MHz": 0.945}, "Pd": {"Vzz_1e21_V_per_m2": -1.53, "asymmetry": 0.12, "isotope": "105Pd", "quadrupole_coupling_size_MHz": 24.5, "highest_NQR_line_MHz": 7.32}, "Au": {"Vzz_1e21_V_per_m2": -4.7, "asymmetry": 0.06, "Vzz_axis": "along b", "isotope": "197Au", "quadrupole_coupling_size_MHz": 62.2, "highest_NQR_line_MHz": 31.1}}}, "ground_state": {"method": "r²SCAN", "program": "our DFT code", "energy_above_hull_meV_per_atom": 37, "magnetic_order": "none"}, "notes_on_the_results": {"notes": ["At Au, a coarser mesh of k-points changes the gradient by 5%.", "By Löwdin's projections in our DFT code, Au's d orbitals hold 9.82 electrons, and dxy + dx²−y² − (dxz + dyz)/2 − dz² is +0.01, with z along the axis of Vzz. These counts move charge from anions to cations, so they compare only between sites with like neighbours, and to about 0.03 electron. A positive imbalance makes Vzz more positive, but uneven p orbitals, which aren't counted, often outweigh it.", "The gradient at Pd is what is left of large parts that cancel. In our repeats of gradients over 0.3 × 10²¹ V/m² that passed our other checks, our DFT code's and VASP's sizes differed by over a quarter at 3 of 36 sites of Pd.", "The gradient at Au is less sure than the known error says. Those of linear gold(I) were 11 to 38% too small, and those of square-planar gold(III) up to 1.9 mm/s off, most of all where the measured one is near zero.", "At Mg1, Mg2, Mg3 and Pd, a coarser mesh of k-points may change the gradient by up to a quarter, or by 0.04 × 10²¹ V/m² where it is small.", "Where the asymmetry is near 1, Vzz's sign and axis say little."]}, "run_times": {"this_property": ["Our DFT code, r²SCAN single point with electric field gradients (10 atoms, 2,496 k-points): 82 s on 4 vCPUs (Intel Xeon).", "Our DFT code, r²SCAN single point with electric field gradients on a coarser k-mesh as a check (10 atoms, 1,080 k-points): 34 s on 4 vCPUs (Intel Xeon).", "Our DFT code, r²SCAN single point (10 atoms, 512 k-points): 34 s on 4 vCPUs (AMD EPYC).", "Together these used 10 vCPU-minutes."]}}